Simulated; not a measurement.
{"formula": "K2Pt(NO2)3Cl3", "space_group": "P2_1/m", "property": "lattice thermal conductivity", "of": {"temperature_K": 600}, "method": {"name": "the phonons' Boltzmann equation by relaxation times, with three-phonon and isotope scattering, and wave-like tunnelling between branches, on forces from r²SCAN", "program": "The DFT code and phono3py 4.13, with our own scripts for the force constants", "known_error": "In our tests near 300 K, some in PBEsol, crystals that were too anharmonic for this method or had imaginary modes came out at 0.3 to 4 times the measured value."}, "notes": ["The crystal is taken as perfectly ordered, and any mixing of its elements on one kind of site, as in a solid solution, would usually lower the conductivity, and greatly if their masses differ widely.", "An element's sites are numbered in the order in which the structure lists them.", "Wavevectors q are in the reciprocal axes of the conventional cell.", "The values leave out spin–orbit coupling.", "The remaining notes are on the crystal's structure and ground state.", "In our tests on compounds of Rh, Ir, Pd, Pt or Au with oxygen or a halogen, the gap in r²SCAN was typically 30 to 50% narrower than HSE06's, which may itself be too wide."], "caution": "Some of these results are doubtful; see the notes after them.", "structure": {"cell": {"a": 6.545, "b": 7.608, "c": 10.96, "beta": 100.12}, "sites": [["K", "2e", 0.1193, 0.25, 0.1151], ["K", "2e", 0.7048, 0.25, 0.463], ["Pt", "2e", 0.393, 0.25, 0.755], ["N", "2e", 0.5726, 0.25, 0.9316], ["N", "4f", 0.1995, 0.0559, 0.8005], ["Cl", "2e", 0.2058, 0.25, 0.5477], ["Cl", "4f", 0.3867, 0.5273, 0.3027], ["O", "2e", 0.4917, 0.25, 0.0237], ["O", "2e", 0.7589, 0.25, 0.9348], ["O", "4f", 0.1411, 0.0628, 0.9], ["O", "4f", 0.1477, 0.5611, 0.7255]], "relaxed_in": "r²SCAN", "starting_structure": "a calculated one from the Materials Project"}, "values": {"conductivity_W_per_m_K": null}, "ground_state": {"method": "r²SCAN", "program": "dft", "energy_above_hull_meV_per_atom": 5, "magnetic_order": "none"}, "notes_on_the_results": {"notes": ["The conductivity isn't settled, since the fitted force constants give imaginary phonons, among them one of 15i cm⁻¹ at q = (1/2, 0, 1/2) (in the Brillouin zone of P2_1/m), with 53% of its kinetic energy on O (23% on O1 and 19% on O3), 14% on Pt, 13% on Cl (12% on Cl2) and 12% on N, so the crystal may be unstable at 0 K in this method, though the error from the fit or the k-points can be as large in a soft mode.", "With the imaginary modes simply left out, phono3py gives 0.38 W/(m K) at 600 K, as a mean over directions, with principal values from 0.30 to 0.43. That is by relaxation times and tunnelling, and without four-phonon scattering. It may be far off, and counts as no value. In our test in DFT, five real crystals with modes of up to 110i cm⁻¹ came out at 0.3 to 1.9 times their measured conductivities.", "Its harmonic spectrum, by frozen waves, leaves it unsettled whether any mode is imaginary. The lowest came out at 15i cm⁻¹ at q = (1/2, 0, 0)."]}, "run_times": {"this_property": ["Drawing of randomly displaced supercells: 2 s on 4 vCPUs (AMD EPYC).", "r²SCAN single point, 74 runs: from 8 s (90 atoms, 2 k-points) to 80 s (150 atoms, 6 k-points) on 16 vCPUs, summing to 29 min.", "r²SCAN DFPT permittivity and Born charges with their ground state (30 atoms, 24 k-points, further k-points of its own for the field's response): 31 s on 16 vCPUs (Intel Xeon).", "phono3py, harmonic phonons, after a fit of force constants to given forces (30 atoms, 175 q-points): 4.6 min on 16 vCPUs (AMD EPYC).", "phono3py, phonon Boltzmann transport by relaxation times with three-phonon scattering, after a fit of force constants to given forces (30 atoms, 175 q-points): 6.4 min on 16 vCPUs (AMD EPYC).", "Together these used 11 vCPU-hours."]}}